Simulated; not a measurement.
{"formula": "ZnNiFeF6", "space_group": "P4_2nm", "property": "magnetic ground state among collinear orders", "method": {"name": "r²SCAN+U (U = 2.4 eV on Ni and 2.5 eV on Fe)", "program": "dft", "known_error": "On oxides and halides with a U in our tests, it told rightly whether a magnet has a net moment or is an antiferromagnet in 158 of 184, missed measured ordered moments by 0.3 μB on average, and gave an order to 10 of 11 that really have none. Its competing phases and elements may have used one too. Put on one zero, their energies agreed within 0.13 meV per atom in nine of ten, but about one magnetic run in fifty ended in another state."}, "notes": ["The moments are spins alone, and a site's is that within a sphere whose radius is about 0.4 of its atom's shortest bond.", "In our tests on five chlorides and bromides, the gap in r²SCAN with a U was up to 1.5 eV too narrow. We have tested no fluoride, whose gap may be several eV too narrow."], "caution": "Some of these results are doubtful; see the notes after them.", "structure": {"cell": {"a": 4.691, "c": 9.511}, "sites": [["Zn", "2a", 0, 0, 0], ["Ni", "2a", 0, 0, 0.3345], ["Fe", "2a", 0, 0, 0.6676], ["F", "4c", 0.1947, 0.1947, 0.1688], ["F", "4c", 0.1981, 0.1981, 0.4953], ["F", "4c", 0.2002, 0.2002, 0.8382]], "relaxed_in": "r²SCAN+U (U = 2.4 eV on Ni and 2.5 eV on Fe)", "starting_structure": "a calculated one from the Alexandria database"}, "values": {"magnetic_order": "ferrimagnetic", "kind_of_order_is_decided_in_this_method": false, "net_moment_μB_per_formula_unit": 2.0, "magnetisation_T": 0.22, "site_moments_μB": {"Ni": -1.75, "Fe": 3.47}, "list_of_orders": [{"order": "the ground state's order (spins opposed in all of the Fe–Ni pairs at 3.17 Å, all at 3.68 Å and none of the Ni–Ni pairs at 4.69 Å)", "energy_meV_per_magnetic_atom": -8.6}, {"order": "spins opposed in none of the Fe–Ni pairs at 3.17 Å, all at 3.68 Å and none of the Ni–Ni pairs at 4.69 Å", "energy_meV_per_magnetic_atom": -8.4}, {"order": "spins opposed in none of the Fe–Ni pairs at 3.17 Å, half at 3.68 Å and all of the Ni–Ni pairs at 4.69 Å", "energy_meV_per_magnetic_atom": -7.1}, {"order": "parallel spins", "energy_meV_per_magnetic_atom": 0}]}, "ground_state": {"method": "r²SCAN+U", "program": "dft", "energy_above_hull_meV_per_atom": 4}, "notes_on_the_results": {"notes": ["By their coarse meshes of k-points, the list's energies can be several meV off.", "The magnetic order is undecided, since the lowest states are too close to rank with confidence. One of them has opposed spins and no net moment, and the values are for another. Spins are opposed in all of the Fe–Ni pairs at 3.17 Å and in all at 3.68 Å.", "This is the lowest state found from 16 collinear starts. The list's distances and energies, per Ni or Fe atom, are from rougher runs with fewer k-points, on the structure relaxed from parallel spins. With the full k-points, and relaxed only where that promised a gain, this state lies 8.6 meV per Ni or Fe atom below parallel spins. Relaxing this order promised next to no gain, so its structure is the one to which the parallel start relaxed. The gap depends on the order: in r²SCAN+U and on the same k-points, another state, with opposed spins and no net moment, has a gap that is 0.14 eV wider. The list leaves out further states, from −6.1 up.", "The electrons with a U may settle in several states, and this is the lowest that a search found in this cell."]}}